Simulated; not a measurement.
{"formula": "Co2TiSn", "space_group": "Fm-3m", "property": "phonon-limited electrical resistivity", "method": {"name": "Harmonic phonons and their coupling to each spin's electrons by linear response in PBEsol, without spin–orbit coupling, and then the Boltzmann equation with the spins held in the ground state's order, whose result our own script scales to the converged plasma energies", "program": "dft", "known_error": "It leaves out magnons and disorder of the spins, and in our tests it gave 0.24 to 0.79 times the measured resistivities of seven magnets that are ordered at 300 K, and Fe's current a polarisation of 21%, against 77% measured in a film (arXiv:2412.20531)."}, "notes": ["The mesh of phonons stands for a supercell 13 Å wide.", "The current is shared between the spins by Ziman's formula, as if only phonons scattered, and no collision flipped a spin.", "Magnons and disorder of the spins are left out. They add to the resistivity and mix the two spins' currents, the more so the nearer the ordering temperature is, which isn't calculated here.", "A magnet's phonons are interpolated plainly, with no correction from the mesh for the Fermi surface, which can put λ a fifth or more off.", "These numbers are for spins that are held in order, which can itself make directions differ. If the real crystal orders only below 300 K, or not at all, then at 300 K its current isn't polarised, and any disordered moments may scatter more than the phonons do.", "It's in PBEsol since the DFT code's linear response in r²SCAN doesn't take magnets.", "The remaining notes are on the crystal's structure and ground state.", "r²SCAN can give a metal moments that are too large, or that the real one lacks, and can choose the wrong order."], "caution": "Some of these results are doubtful; see the notes after them.", "structure": {"cell": {"a": 6.056}, "sites": [["Co", "8c", 0.25, 0.25, 0.25], ["Ti", "4a", 0, 0, 0], ["Sn", "4b", 0.5, 0.5, 0.5]], "relaxed_in": "r²SCAN", "starting_structure": "a measured one from the Crystallography Open Database"}, "values": {"resistivity_300K_microohm_cm": 36, "current_weighted_mean_free_path_300K_nm": 7.8, "currents_spin_polarisation_towards_the_majority_percent": 100, "carriers_by_spin": {"majority": {"plasma_energy_eV": 2.7, "states_at_fermi_level_per_eV_per_atom": 0.25, "electron_phonon_coupling_lambda": 0.21, "transport_electron_phonon_coupling": 0.24}, "minority": {"has_next_to_no_states_at_fermi_level": true}}}, "measured": ["The measured Curie temperature is 355 K, by SQUID magnetometry, on a polycrystal (Barth et al., arXiv:0907.3562, 2009)."], "ground_state": {"method": "r²SCAN", "program": "dft", "energy_above_hull_meV_per_atom": 0, "magnetic_order": "ferromagnetic"}, "notes_on_the_results": {"notes": ["The values aren't for the structure given, but for the one to which it relaxes again in PBEsol, where its volume is 2.5% smaller. The moments within its atoms' spheres are 25% below the ground state's, and its net moment is 1.99 μB per formula unit, against the ground state's 2.00.", "Any mean free path isn't scaled to the converged plasma energies, and its convergence wasn't checked. With an eighth of the points on the mesh for the Fermi surface, the resistivity differs by 19%. For any spin that carries much of the current, the full mesh's density of states is within 3% of the converged one. The phonons' own mesh wasn't refined. The phonons were calculated directly at none of the wavevectors that would double the primitive cell, so an instability there could be missed."]}, "run_times": {"this_property": ["PBEsol single point (4 atoms, 6×6×6 k-mesh, spin-polarised): 6 s on 4 vCPUs (AMD EPYC).", "PBEsol relaxation, 2 runs (4 atoms, spin-polarised): 9 s (9×9×9 k-mesh, 5 steps) and 17 s (16×16×16 k-mesh, 4 steps) on 4 vCPUs (AMD EPYC).", "PBEsol DFPT electron–phonon coupling with its ground state and Boltzmann resistivity (4 atoms, 9×9×9 k-mesh, 3×3×3 q-mesh, 24×24×24 fine k- and q-mesh, spin-polarised): 7.5 min on 16 vCPUs (AMD EPYC).", "Together these used 2.0 vCPU-hours."]}}